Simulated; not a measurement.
{"title": "Ge₂H₆(g) + H* → GeH₃* + GeH₄(g), at a surface Ge atom on H-covered Ge(111)", "sort": "exchange with a surface group", "process": "epitaxy on Ge from the vapour, or its doping, pretreatment or contamination", "equation": "Ge₂H₆(g) + H* → GeH₃* + GeH₄(g)", "surface": "H-covered Ge(111): unreconstructed. Each dangling bond bears H. The site is a surface Ge atom. In the equation, * marks a group on the surface.", "molecules": ["digermane"], "series": [{"series": "exchange with a surface group, as the crystal changes (reaction: Ge₂H₆(g) + H* → GeH₃* + GeH₄(g); face: (111); cover of the other sites: H)", "what_changes": "the crystal", "here": "Ge, at a surface Ge atom"}, {"series": "exchange with a surface group, as the face changes (reaction: Ge₂H₆(g) + H* → GeH₃* + GeH₄(g); crystal: Ge; cover of the other sites: H; at a surface Ge atom)", "what_changes": "the face", "here": "(111)"}, {"series": "exchange with a surface group, as the reaction changes (crystal: Ge; face: (111); cover of the other sites: H; at a surface Ge atom)", "what_changes": "the reaction", "here": "Ge₂H₆(g) + H* → GeH₃* + GeH₄(g)"}], "method": {"slab": "The slab has 8 atomic layers, and was built at the bulk's r²SCAN+rVV10 lattice constants. Its lowest two layers are held, as is the underside's ending of H. The top's reconstruction and cover were chosen, and weren't tested against others. For this record DFT relaxed all but the 27 held atoms of the slab's 90 (Ge₇₂H₁₈), in a periodic cell of 12.00 by 12.00 Å at 120° (1.25 nm²) that is 32.5 Å high.", "dft": "Plane-wave PAW DFT in our DFT code, with a cutoff of 510 eV (around which the plane waves fade out), a 2×2 mesh of k-points shifted from Γ by 0.5 and 0.5 of a step, Gaussian smearing of 0.02 eV and a dipole correction. Each gas is one molecule in a box, at the same cutoff. Structures were converged on r²SCAN+rVV10's own forces, to 0.03 eV/Å unless a doubt says otherwise, by our optimiser, in which a learned potential only chooses the next point. Each energy is then a single point with a search for lower electronic states, magnetic ones included. The values in HSE06-D3(BJ), rev-vdW-DF2, RPBE and ωB97M-V are such single points on r²SCAN+rVV10's structures, and not those methods' own minima or saddles. RPBE has no dispersion term, so can put a state that dispersion binds, as it does a large adsorbed molecule, far too high.", "search": "Paths were searched with the potential PET-MAD (PET-MAD-S 1.6, learned from r²SCAN without spin), with D3(BJ) added. From 2 choices of reacting atoms it relaxed 112 poses with the bonds half made, tried to climb from 16 of them to saddles, and drove the bonds from 10 other starts, and found 6 paths, repeats included. The choices were of these sorts: the two bonds swap partners; the molecule's Ge atom gives one of its own H atoms to the leaving group, and takes the surface's. 3 of the lowest paths were then tried in DFT. The record gives one that runs downhill from the gas if there is one, and otherwise the lowest, preferring those without side reactions. Each saddle has a negative curvature in DFT, and was followed down on both sides. A lower path, or another reaction altogether, may exist. Any barrier between the gas and the path's start wasn't searched for in DFT.", "clusters": "A value “on a cluster” is the slab's in ωB97M-V, plus the named method's less ωB97M-V's on H16Ge6, which is cut from each structure around the reacting atoms, with H on its 9 cut bonds. A gas is its own cluster. Those runs are our DFT code's, all-electron and scalar-relativistic, with the functionals in x2c-TZVPPall with added diffuse functions, and with no counterpoise correction. CCSD(T) is on restricted Hartree–Fock orbitals, with a frozen core and frozen natural orbitals, in x2c-TZVPPall, and MP2 adds the step to x2c-QZVPPall with diffuse functions, without extrapolating. Whatever the cluster leaves out, such as most of a molecule's binding by dispersion, stays the hybrid's. As a test of the cut, the change from r²SCAN+rVV10 to ωB97M-V in the barrier differs by 0.00 eV between cluster and slab, or 0% of that value.", "zero_point_terms": "They are harmonic, from the vibrations of 13 atoms at and around the reacting bonds, with all the others held. Each is for r²SCAN+rVV10's own states, and needn't suit a method whose value is between others.", "warnings": "The optimiser's points go through the program's interface for dynamics, which can warn of a trajectory's energy whenever the search jumps to an unrelated structure. A real change of electronic state at a given structure shows against its single point, and is then listed as a doubt."}, "known_errors": ["This sort of step hasn't been checked against measurements. Where 17 of our saddles' energies from the gas were set against experiments, mostly for small molecules on silicon and metals, r²SCAN+rVV10 was off by 0.38 eV on average (70% of their mean size), and too low in 16. On the same structures the error was 0.30 eV (55%) in rev-vdW-DF2, 0.28 eV (51%) in RPBE.", "In 94 random steps of this kind, a second search with two to four times the tries found a path more than 0.1 eV lower, or one with no barrier, in 6, where barriers averaged 1.0 eV. Six slower ones hadn't ended, and neither search can find a mechanism that wasn't among its routes.", "On our structures, mostly of non-metals, VASP's single points repeated 133 of r²SCAN+rVV10's barriers to 0.008 eV on average (1% of their mean size), and 159 reaction energies to 0.012 eV (1%). A finer k-mesh moved such values by under 0.01 eV on average (under 1%), and by 0.17 eV at most.", "Energies are electronic ones, extrapolated to no smearing, with no zero-point, thermal or entropy terms and no spin–orbit coupling. They hold for this slab and coverage, and the slab's size wasn't varied for this case."], "reacting_bonds": {"site_and_mechanism": "the molecule's Ge atom gives one of its own H atoms to the leaving group, and takes the surface's", "bonds_to_form": ["Ge91–Ge5", "Ge91–H89", "H96–Ge92"], "bonds_to_break": ["Ge91–Ge92", "Ge91–H96", "Ge5–H89"]}, "outcome": "One saddle was found on the path.", "values": [{"quantity": "barrier", "definition": "The energy of the saddle less that of the path's start.", "eV": {"r²SCAN+rVV10": 1.49, "CCSD(T) on a cluster": 1.66, "HSE06-D3(BJ)": 1.55, "rev-vdW-DF2": 1.34, "RPBE": 1.41, "ωB97M-V": 1.65}, "agreement": "The slab's 4 methods with dispersion span 0.31 eV, or 21% of r²SCAN+rVV10's value.", "zero_point_term_to_add_eV": {"r²SCAN+rVV10": -0.08}}, {"quantity": "saddle's energy from the gas", "definition": "The energy of the saddle less that of the reactants apart. It's negative where the saddle lies below the gas's level.", "eV": {"r²SCAN+rVV10": 1.28, "CCSD(T) on a cluster": 1.37, "HSE06-D3(BJ)": 1.18, "rev-vdW-DF2": 1.13, "RPBE": 1.58, "ωB97M-V": 1.37}, "agreement": "The slab's 4 methods with dispersion agree on the sign, and span 0.24 eV, or 19% of r²SCAN+rVV10's value. RPBE, without dispersion, has the same sign as r²SCAN+rVV10.", "zero_point_term_to_add_eV": {"r²SCAN+rVV10": -0.07}}, {"quantity": "reverse barrier", "definition": "The energy of the saddle less that of the path's end.", "eV": {"r²SCAN+rVV10": 1.7, "CCSD(T) on a cluster": 1.89, "HSE06-D3(BJ)": 1.8, "rev-vdW-DF2": 1.56, "RPBE": 1.54, "ωB97M-V": 1.86}, "agreement": "The slab's 4 methods with dispersion span 0.30 eV, or 18% of r²SCAN+rVV10's value.", "zero_point_term_to_add_eV": {"r²SCAN+rVV10": -0.07}}, {"quantity": "largest rise", "definition": "Each method's own largest rise from one state to a later one, between the reactants and the products, among the states that it calculated. In r²SCAN+rVV10 it's from the path's start to the saddle.", "eV": {"r²SCAN+rVV10": 1.49, "CCSD(T) on a cluster": 1.66, "HSE06-D3(BJ)": 1.55, "rev-vdW-DF2": 1.34, "RPBE": 1.58, "ωB97M-V": 1.65}, "agreement": "The slab's 4 methods with dispersion span 0.31 eV, or 21% of r²SCAN+rVV10's value.", "zero_point_term_to_add_eV": {"r²SCAN+rVV10": -0.08}}, {"quantity": "adsorption energy", "definition": "The energy of the path's start less that of the reactants apart. It's negative where the gas binds, before it reacts. Only places near the reacting sites were searched.", "eV": {"r²SCAN+rVV10": -0.21, "CCSD(T) on a cluster": -0.29, "HSE06-D3(BJ)": -0.37, "rev-vdW-DF2": -0.21, "RPBE": 0.18, "ωB97M-V": -0.28}, "agreement": "The slab's 4 methods with dispersion agree on the sign, and span 0.16 eV, or 76% of r²SCAN+rVV10's value. RPBE, without dispersion, has the opposite sign to r²SCAN+rVV10.", "zero_point_term_to_add_eV": {"r²SCAN+rVV10": 0.02}}, {"quantity": "reaction energy", "definition": "The energy of the products apart less that of the reactants apart. It's negative where the step releases energy. The surface after was relaxed from this path's end, and may not be in its lowest form.", "eV": {"r²SCAN+rVV10": -0.29, "CCSD(T) on a cluster": -0.35, "HSE06-D3(BJ)": -0.4, "rev-vdW-DF2": -0.3, "RPBE": -0.08, "ωB97M-V": -0.32}, "agreement": "The slab's 4 methods with dispersion agree on the sign, and span 0.11 eV, or 38% of r²SCAN+rVV10's value. RPBE, without dispersion, has the same sign as r²SCAN+rVV10.", "zero_point_term_to_add_eV": {"r²SCAN+rVV10": -0.01}}, {"quantity": "reaction energy before anything leaves", "definition": "The energy of the path's end less that of the reactants apart.", "eV": {"r²SCAN+rVV10": -0.42, "CCSD(T) on a cluster": -0.52, "HSE06-D3(BJ)": -0.62, "rev-vdW-DF2": -0.43, "RPBE": 0.04, "ωB97M-V": -0.49}, "agreement": "The slab's 4 methods with dispersion agree on the sign, and span 0.20 eV, or 48% of r²SCAN+rVV10's value. RPBE, without dispersion, has the opposite sign to r²SCAN+rVV10.", "zero_point_term_to_add_eV": {"r²SCAN+rVV10": 0.01}}, {"quantity": "desorption energy of what leaves", "definition": "The energy of the products apart less that of the path's end. It includes the surface's relaxation afterwards, and no barrier to it was searched for.", "eV": {"r²SCAN+rVV10": 0.13, "CCSD(T) on a cluster": 0.18, "HSE06-D3(BJ)": 0.22, "rev-vdW-DF2": 0.12, "RPBE": -0.12, "ωB97M-V": 0.17}, "agreement": "The slab's 4 methods with dispersion agree on the sign, and span 0.10 eV, or 77% of r²SCAN+rVV10's value. RPBE, without dispersion, has the opposite sign to r²SCAN+rVV10.", "zero_point_term_to_add_eV": {"r²SCAN+rVV10": -0.02}}], "rate_constants": {"about": "log₁₀ of rates in s⁻¹ over one saddle at one site, by harmonic transition-state theory. Each takes its method's energies, and r²SCAN+rVV10's quantum vibrations of the atoms that the zero-point terms cover, with those under 50 cm⁻¹ raised to that. The spread is that of the methods with dispersion. It isn't the whole error, since tunnelling, other paths, anharmonic motion and the other atoms' entropy are left out. None is given where a barrier is too low for the theory, or from a molecule that the method binds by under 3kT. They haven't been checked against measurements, and aren't rates of growth or etching.", "tables": [{"of": "From the gas over the saddle. It's for a free site and an ideal gas at 1 Torr, and holds while adsorbed molecules mostly desorb again. None is given where they would mostly fill the site.", "rates": [{"celsius": 300, "log10_per_second": {"r²SCAN+rVV10": -8.4, "CCSD(T) on a cluster": -9.2, "HSE06-D3(BJ)": -7.5, "rev-vdW-DF2": -7.1, "RPBE": -11.1, "ωB97M-V": -9.2}, "spread_in_decades": 2.1}, {"celsius": 400, "log10_per_second": {"r²SCAN+rVV10": -6.7, "CCSD(T) on a cluster": -7.3, "HSE06-D3(BJ)": -5.9, "rev-vdW-DF2": -5.5, "RPBE": -8.9, "ωB97M-V": -7.3}, "spread_in_decades": 1.8}, {"celsius": 500, "log10_per_second": {"r²SCAN+rVV10": -5.4, "CCSD(T) on a cluster": -5.9, "HSE06-D3(BJ)": -4.7, "rev-vdW-DF2": -4.4, "RPBE": -7.3, "ωB97M-V": -5.9}, "spread_in_decades": 1.5}]}, {"of": "From the path's start over the saddle. The molecule can desorb instead, so this doesn't rank gases by how readily they react.", "rates": [{"celsius": 300, "log10_per_second": {"r²SCAN+rVV10": 0.5, "CCSD(T) on a cluster": -0.9, "HSE06-D3(BJ)": 0.1, "rev-vdW-DF2": 1.9, "RPBE": null, "ωB97M-V": -0.9}, "spread_in_decades": 2.8}, {"celsius": 400, "log10_per_second": {"r²SCAN+rVV10": 2.4, "CCSD(T) on a cluster": 1.2, "HSE06-D3(BJ)": 2.0, "rev-vdW-DF2": 3.6, "RPBE": null, "ωB97M-V": 1.2}, "spread_in_decades": 2.4}, {"celsius": 500, "log10_per_second": {"r²SCAN+rVV10": null, "CCSD(T) on a cluster": 2.8, "HSE06-D3(BJ)": 3.5, "rev-vdW-DF2": null, "RPBE": null, "ωB97M-V": 2.8}}]}, {"of": "Backwards from the path's end over the saddle. The molecule can desorb instead, so this doesn't rank gases by how readily they react.", "rates": [{"celsius": 300, "log10_per_second": {"r²SCAN+rVV10": null, "CCSD(T) on a cluster": -4.4, "HSE06-D3(BJ)": -3.6, "rev-vdW-DF2": null, "RPBE": null, "ωB97M-V": -4.1}}, {"celsius": 400, "log10_per_second": {"r²SCAN+rVV10": null, "CCSD(T) on a cluster": null, "HSE06-D3(BJ)": -1.4, "rev-vdW-DF2": null, "RPBE": null, "ωB97M-V": null}}]}]}, "notes": ["Ge5–H89 parted between intermediate 1 and the path's end, along a rough scan that rose by 0.02 eV at most and stayed below the highest saddle.", "Where two minima follow each other on the path, the saddle between them wasn't located. They can differ in conformation or in bonding."], "states": {"about": "All of these are r²SCAN+rVV10's, unless a key names another method. An atom's number is its place in the cell, and a bonded neighbour is any atom within about 1.3 times the sum of the covalent radii, which at a saddle can be a mere contact. Energies count from the surface before the step, with any arriving gas far away. An imaginary wavenumber is from DFT's curvature along a direction that the optimiser's model gave, so its size is a lower limit. Stiff vibrations are the harmonic ones above 1300 cm⁻¹, of the atoms around the reacting bonds alone. Bader's charges are left out where their basins were doubtful, and on a slab with covalent bonds between like atoms, where their signs can mislead. Löwdin's are on another scale, and are too positive by the electrons that their orbitals miss, as their mean shows. A slab's gap and edges are those of the whole thin slab at its k-points, surface states and underside included, so they aren't the material's own. Those points omit Γ, so they can overstate even the slab's gap, and serve only to compare states. Where a molecule has no bound empty level, its LUMO is a state of its box. The dipole is the whole cell's, and is positive where its positive end is on top.", "in_order": [{"state": "the surface before the step", "is": "a minimum", "lengths_Å": {"Ge5–H89": 1.54}, "stiff_vibrations_per_cm": [2036], "bonded_neighbours_Å": {"Ge5": "H89 1.54, Ge18 2.44, Ge14 2.44, Ge17 2.44", "H89": "Ge5 1.54"}, "loewdin_charges_e": {"Ge5": 0.1, "H89": -0.02, "mean of all atoms": 0.03}, "gap_eV": {"r²SCAN+rVV10": 1.32, "HSE06-D3(BJ)": 1.65}, "band_edges_from_the_vacuum_eV": {"r²SCAN+rVV10": {"highest_filled": -4.62, "lowest_empty": -3.3}, "HSE06-D3(BJ)": {"highest_filled": -4.78, "lowest_empty": -3.13}}, "dipole_e_Å": 0.01}, {"state": "the arriving gas", "is": "a molecule of Ge₂H₆", "lengths_Å": {"H96–Ge92": 3.26, "Ge91–Ge92": 2.4, "Ge91–H96": 1.52}, "stiff_vibrations_per_cm": [2136, 2141, 2145, 2146, 2155, 2156], "bonded_neighbours_Å": {"Ge91": "H98 1.52, H97 1.52, H96 1.52, Ge92 2.40", "Ge92": "H94 1.52, H95 1.52, H93 1.52, Ge91 2.40", "H96": "Ge91 1.52"}, "loewdin_charges_e": {"Ge91": 0.28, "Ge92": 0.28, "H96": -0.04, "mean of all atoms": 0.04}, "homo_lumo_gap_eV": {"r²SCAN+rVV10": 6.99, "HSE06-D3(BJ)": 7.16}}, {"state": "the path's start", "is": "a minimum", "energy_eV": -0.21, "lengths_Å": {"Ge91–Ge5": 4.55, "Ge91–H89": 3.24, "H96–Ge92": 3.25, "Ge91–Ge92": 2.4, "Ge91–H96": 1.52, "Ge5–H89": 1.54}, "stiff_vibrations_per_cm": [2061, 2131, 2138, 2144, 2147, 2153, 2162], "bonded_neighbours_Å": {"Ge5": "H89 1.54, Ge18 2.43, Ge14 2.44, Ge17 2.44", "H89": "Ge5 1.54", "Ge91": "H98 1.52, H96 1.52, H97 1.52, Ge92 2.40", "Ge92": "H93 1.52, H94 1.52, H95 1.52, Ge91 2.40", "H96": "Ge91 1.52"}, "loewdin_charges_e": {"Ge5": 0.1, "H89": -0.03, "Ge91": 0.26, "Ge92": 0.27, "H96": -0.03, "mean of all atoms": 0.03}, "gap_eV": {"r²SCAN+rVV10": 1.31, "HSE06-D3(BJ)": 1.65}, "dipole_e_Å": 0.02}, {"state": "the saddle", "is": "a saddle", "energy_eV": 1.28, "lengths_Å": {"Ge91–Ge5": 4.37, "Ge91–H89": 2.97, "H96–Ge92": 2.24, "Ge91–Ge92": 2.65, "Ge91–H96": 1.56, "Ge5–H89": 1.54}, "angles_deg": {"Ge92–Ge91–Ge5": 107, "H96–Ge91–Ge5": 165, "H89–Ge5–Ge91": 21, "Ge92–Ge91–H89": 118, "H96–Ge91–H89": 175, "Ge5–H89–Ge91": 149, "Ge91–Ge92–H96": 36, "Ge91–H96–Ge92": 86}, "imaginary_wavenumber_per_cm": 278, "stiff_vibrations_per_cm": [1983, 2011, 2028, 2031, 2113, 2138, 2141], "bonded_neighbours_Å": {"Ge5": "H89 1.54, Ge18 2.44, Ge14 2.44, Ge17 2.44", "H89": "Ge5 1.54", "Ge91": "H97 1.55, H98 1.55, H96 1.56, Ge92 2.65", "Ge92": "H95 1.53, H93 1.53, H94 1.53, Ge91 2.65", "H96": "Ge91 1.56"}, "loewdin_charges_e": {"Ge5": 0.1, "H89": -0.04, "Ge91": 0.05, "Ge92": 0.44, "H96": 0.0, "mean of all atoms": 0.03}, "gap_eV": {"r²SCAN+rVV10": 1.31, "HSE06-D3(BJ)": 1.65}, "dipole_e_Å": 0.01}, {"state": "intermediate 1", "is": "a minimum", "energy_eV": 0.93, "lengths_Å": {"Ge91–Ge5": 2.9, "Ge91–H89": 1.68, "H96–Ge92": 1.52, "Ge91–Ge92": 3.92, "Ge91–H96": 3.15, "Ge5–H89": 1.76}}, {"state": "the path's end", "is": "a minimum", "energy_eV": -0.42, "lengths_Å": {"Ge91–Ge5": 2.42, "Ge91–H89": 1.53, "H96–Ge92": 1.52, "Ge91–Ge92": 4.78, "Ge91–H96": 4.43, "Ge5–H89": 3.29}, "stiff_vibrations_per_cm": [2119, 2134, 2139, 2161, 2170, 2172, 2179], "bonded_neighbours_Å": {"Ge5": "Ge91 2.42, Ge14 2.44, Ge18 2.44, Ge17 2.44", "H89": "Ge91 1.53", "Ge91": "H98 1.53, H89 1.53, H97 1.53, Ge5 2.42", "Ge92": "H93 1.52, H96 1.52, H94 1.52, H95 1.52", "H96": "Ge92 1.52"}, "loewdin_charges_e": {"Ge5": 0.01, "H89": -0.03, "Ge91": 0.27, "Ge92": 0.37, "H96": -0.04, "mean of all atoms": 0.03}, "gap_eV": {"r²SCAN+rVV10": 1.32, "HSE06-D3(BJ)": 1.65}, "dipole_e_Å": 0.02}, {"state": "the surface after the step", "is": "a minimum", "lengths_Å": {"Ge91–Ge5": 2.42, "Ge91–H89": 1.53, "Ge5–H89": 3.28}, "stiff_vibrations_per_cm": [2120, 2136, 2137], "bonded_neighbours_Å": {"Ge5": "Ge91 2.42, Ge18 2.44, Ge14 2.44, Ge17 2.44", "H89": "Ge91 1.53", "Ge91": "H89 1.53, H98 1.53, H97 1.53, Ge5 2.42"}, "loewdin_charges_e": {"Ge5": 0.01, "H89": -0.03, "Ge91": 0.26, "mean of all atoms": 0.03}, "gap_eV": {"r²SCAN+rVV10": 1.32, "HSE06-D3(BJ)": 1.65}, "band_edges_from_the_vacuum_eV": {"r²SCAN+rVV10": {"highest_filled": -4.61, "lowest_empty": -3.29}, "HSE06-D3(BJ)": {"highest_filled": -4.78, "lowest_empty": -3.13}}, "dipole_e_Å": 0.02}, {"state": "the leaving gas", "is": "a molecule of GeH₄", "lengths_Å": {"H96–Ge92": 1.52}, "stiff_vibrations_per_cm": [2163, 2174, 2175, 2176], "bonded_neighbours_Å": {"Ge92": "H93 1.52, H96 1.52, H95 1.52, H94 1.52", "H96": "Ge92 1.52"}, "loewdin_charges_e": {"Ge92": 0.39, "H96": -0.04, "mean of all atoms": 0.04}, "homo_lumo_gap_eV": {"r²SCAN+rVV10": 8.5, "HSE06-D3(BJ)": 8.67}}]}, "structures": {"about": "Positions in Å of the reacting groups and the atoms that hold them, with the vacuum along +z. The slab is periodic in its plane, so two bonded atoms may be printed a cell apart. The minima and saddles are r²SCAN+rVV10's.", "the path's start": "Ge5 2.02 5.77 18.08; Ge14 2.02 3.46 17.32; Ge17 0.01 6.92 17.32; Ge18 4.02 6.93 17.30; H89 2.05 5.79 19.62; Ge91 0.41 4.72 22.20; Ge92 -1.65 3.49 22.21; H93 -2.17 3.29 20.79; H94 -1.45 2.12 22.85; H95 -2.70 4.26 23.00; H96 0.88 4.95 23.63; H97 1.50 3.96 21.45; H98 0.22 6.07 21.53", "the saddle": "Ge5 2.01 5.77 18.09; Ge14 2.01 3.46 17.32; Ge17 0.01 6.92 17.31; Ge18 4.01 6.92 17.31; H89 2.03 5.78 19.63; Ge91 0.76 4.98 22.20; Ge92 -1.53 3.66 22.09; H93 -1.93 3.50 20.62; H94 -1.37 2.27 22.71; H95 -2.61 4.44 22.82; H96 0.01 4.49 23.48; H97 0.86 3.66 21.38; H98 -0.37 5.75 21.46", "the path's end": "Ge5 2.01 5.77 18.12; Ge14 2.01 3.46 17.30; Ge17 0.01 6.92 17.31; Ge18 4.01 6.92 17.33; H89 3.20 5.07 21.10; Ge91 1.94 5.72 20.54; Ge92 -1.90 3.46 22.27; H93 -2.00 3.44 20.76; H94 -0.65 2.71 22.70; H95 -3.13 2.79 22.86; H96 -1.81 4.90 22.75; H97 0.72 4.91 20.99; H98 1.82 7.14 21.10"}, "run_times": ["relaxations with the learned potential PET-MAD and D3(BJ) (90 atoms): 14 s on 8 vCPUs (Intel Xeon).", "search for the step's paths with the learned potential PET-MAD and D3(BJ) (98 atoms): 3,023 s on 16 vCPUs (AMD EPYC).", "r²SCAN+rVV10 relaxation in our DFT code, with the learned potential PET-MAD choosing the steps, 5 runs (90 to 98 atoms): 102 to 305 s each on 16 vCPUs (AMD EPYC, Intel Xeon, Intel Xeon 6975P-C).", "r²SCAN+rVV10 single point in our DFT code, with a search for lower electronic states, 9 runs (90 to 98 atoms): 152 to 559 s each on 16 vCPUs (AMD EPYC, Intel Xeon).", "r²SCAN+rVV10 relaxation of a molecule in our DFT code, with the learned potential PET-MAD choosing the steps, 2 runs (5 to 8 atoms): 21 to 26 s each on 8 vCPUs (AMD EPYC, AMD EPYC 9755).", "r²SCAN+rVV10 single point of a molecule in our DFT code, with a search for lower electronic states, 2 runs (5 to 8 atoms): 20 to 34 s each on 8 vCPUs (AMD EPYC, AMD EPYC 9755).", "r²SCAN+rVV10 search for saddles and their ends in our DFT code, with the learned potential PET-MAD choosing the steps (98 atoms): 2,769 s on 16 vCPUs (AMD EPYC).", "rev-vdW-DF2 single point of a molecule in our DFT code, with a search for lower electronic states, 2 runs (5 to 8 atoms): 14 to 21 s each on 8 vCPUs (AMD EPYC, AMD EPYC 9755).", "RPBE single point of a molecule in our DFT code, with a search for lower electronic states, 2 runs (5 to 8 atoms): 6 to 12 s each on 8 vCPUs (AMD EPYC, AMD EPYC 9755).", "HSE06-D3(BJ) single point of a molecule in our DFT code, with a search for lower electronic states, 2 runs (5 to 8 atoms): 18 to 21 s each on 8 vCPUs (AMD EPYC, AMD EPYC 9755).", "ωB97M-V single point of a molecule in our DFT code, with a search for lower electronic states, 2 runs (5 to 8 atoms): 39 to 87 s each on 8 vCPUs (AMD EPYC, AMD EPYC 9755).", "rev-vdW-DF2 single point in our DFT code, with a search for lower electronic states (90 atoms): 186 s on 16 vCPUs (Intel Xeon 6975P-C).", "RPBE single point in our DFT code, with a search for lower electronic states (90 atoms): 139 s on 16 vCPUs (Intel Xeon).", "HSE06-D3(BJ) single point in our DFT code, with a search for lower electronic states (90 atoms): 1,370 s on 16 vCPUs (Intel Xeon).", "a run of our DFT code that needed more memory, 2 runs (90 to 93 atoms): 1,586 to 2,350 s each on 16 vCPUs (AMD EPYC, AMD EPYC 9755).", "ωB97M-V single point in our DFT code, with a search for lower electronic states (90 atoms): 4,627 s on 32 vCPUs (Intel Xeon).", "rev-vdW-DF2 single points on 4 structures in our DFT code, with a search for lower electronic states (98 atoms): 596 s on 16 vCPUs (Intel Xeon).", "RPBE single points on 4 structures in our DFT code, with a search for lower electronic states (98 atoms): 543 s on 16 vCPUs (AMD EPYC).", "HSE06-D3(BJ) single points on 4 structures in our DFT code, with a search for lower electronic states (98 atoms): 4,137 s on 16 vCPUs (AMD EPYC).", "ωB97M-V single points on 4 structures in our DFT code, with a search for lower electronic states (98 atoms): 10,087 s on 32 vCPUs (Intel Xeon).", "r²SCAN+rVV10 force constants by finite differences in our DFT code, 5 runs (90 to 98 atoms): 658 to 2,994 s each on 16 vCPUs (AMD EPYC, Intel Xeon).", "r²SCAN+rVV10 force constants by finite differences in our DFT code, 2 runs (5 to 8 atoms): 106 to 157 s each on 8 vCPUs (AMD EPYC, AMD EPYC 9755).", "single points of a molecule or a capped cluster in HSE06-D3(BJ), ωB97M-V, r²SCAN+rVV10, in a triple-zeta basis, in our DFT code, 7 runs (5 to 22 atoms): 7 to 31 s each on 8 vCPUs (AMD EPYC, Intel Xeon).", "CCSD(T) of a molecule or a capped cluster in a triple-zeta basis, with MP2 in a quadruple-zeta one, in our DFT code, 2 runs (14 to 17 atoms): 63 to 131 s each on 16 vCPUs (AMD EPYC).", "CCSD(T) of a molecule or a capped cluster in a triple-zeta basis, with MP2 in a quadruple-zeta one, in our DFT code, 2 runs (5 to 8 atoms): 14 to 20 s each on 8 vCPUs (AMD EPYC, Intel Xeon).", "CCSD(T) of a molecule or a capped cluster in a triple-zeta basis, with MP2 in a quadruple-zeta one, in our DFT code, 3 runs (22 atoms): 96 to 133 s each on 32 vCPUs (AMD EPYC 9755, Intel Xeon)."]}